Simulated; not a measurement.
{"formula": "Y3GaS6", "space_group": "Cmc2_1", "property": "point defect", "of": {"defect": "Ga on S's site", "site": ["S", "4a", 0, 0.459, 0.7691]}, "method": {"name": "HSE06 supercell at one k-point, with the atoms held where r²SCAN left them after a search in PBEsol, and corrected for its size", "program": "VASP 6.6.1, with our DFT code for the band gap and the permittivities, and pydefect 0.10.1 for the correction", "known_error": "This sort of defect wasn't checked systematically, but donors' levels deeper than 0.1 eV were 0.3 eV from measured ones on average, and anion vacancies' 0.5 eV."}, "notes": ["The remaining notes are on the crystal's structure and ground state.", "The gap in r²SCAN is typically 20 to 30% too narrow, by our tests."], "caution": "Some of these results are doubtful; see the notes after them.", "values": {"host_band_gap_eV": 3.1, "stable_charges": [3, 2, 1, 0, -1, -2], "further_charges_may_be_stable": true, "transition_levels": [{"charges": "+3/+2", "above_valence_band_eV": 1.44, "below_conduction_band_eV": 1.66}, {"charges": "+2/+1", "above_valence_band_eV": 1.56, "below_conduction_band_eV": 1.54}, {"charges": "+1/0", "above_valence_band_eV": 2.14, "below_conduction_band_eV": 0.95}, {"charges": "0/-1", "above_valence_band_eV": 2.29, "below_conduction_band_eV": 0.8}, {"charges": "-1/-2", "above_valence_band_eV": 2.75, "below_conduction_band_eV": 0.34}]}, "structure": {"cell": {"a": 10.694, "b": 13.287, "c": 6.451}, "sites": [["Y", "4a", 0, 0.0984, 0], ["Y", "8b", 0.185, 0.4002, 0.0875], ["Ga", "4a", 0, 0.2996, 0.6251], ["S", "4a", 0, 0.2832, 0.2758], ["S", "4a", 0, 0.459, 0.7691], ["S", "8b", 0.1626, 0.03, 0.2928], ["S", "8b", 0.1647, 0.2331, 0.8025]], "relaxed_in": "r²SCAN", "starting_structure": "a calculated one from the Materials Project"}, "ground_state": {"method": "r²SCAN", "program": "our DFT code", "energy_above_hull_meV_per_atom": 0, "magnetic_order": "none"}, "notes_on_the_results": {"notes": ["Charges from +3 to −3 were calculated, in a supercell of 60 atoms whose images lie 10.7 Å apart. There, at one mean-value k-point, away from Γ, VASP relaxed 25 defect structures with PBEsol, and then, with r²SCAN, the best at each charge that the defect held. A relaxation stops, often at its first step in the second functional, once it is predicted to gain under 4 meV more in the first or 8 meV in the second, and that gain is counted. One that runs out of steps may have up to 50 meV left. The size correction (after Kumagai and Oba) uses a static permittivity of 12.3 to 13.3 by axis. Of three sites it is on the one that is lowest at a charge of −3, by 0.43 and 1.73 eV in PBEsol. Its other charges were started only there, and on another site its levels may differ. Of the four sites that S has, only three were calculated.", "VASP then ran HSE06 on seven of the defect's structures and on the perfect cell, with the atoms held. Those are the states that were stable in r²SCAN or might become so, and the hybrid hasn't tested any other charge. The valence-band top is the perfect cell's highest level, moved by r²SCAN's step from its k-point to the true top, and the gap of 3.1 eV is HSE06's by our DFT code.", "As the Fermi level rises through the gap, the defect's charge seems to go from +3 to +2, then +1, then 0, then −1, then −2. (+3/+2) lies 1.44 eV above the valence-band top and 1.66 eV below the conduction-band bottom. (+2/+1) lies 1.56 eV above the valence-band top and 1.54 eV below the conduction-band bottom. (+1/0) lies 2.14 eV above the valence-band top and 0.95 eV below the conduction-band bottom. (0/−1) lies 2.29 eV above the valence-band top and 0.80 eV below the conduction-band bottom. (−1/−2) lies 2.75 eV above the valence-band top and 0.34 eV below the conduction-band bottom.", "Counting from the valence-band top, the study from r²SCAN's energies, in the same gap, has (+3/+2) at 1.38 eV; (+2/+1) at 1.54 eV; (+1/0) at 2.05 eV; (0/−1) at 2.18 eV; (−1/−2) at 2.73 eV; (−2/−3) at 3.09 eV.", "At a charge of −2, with one unpaired electron and 60% of the atoms' spin on one Ga and two Y, it has 1 Ga at 2.44 Å and 4 Y at 2.88 to 2.94 Å, where S had 1 Ga at 2.31 Å and 4 Y at 2.96 Å, and lies 0.3 Å off the site. At a charge of −1, with two unpaired electrons and 34% of the atoms' spin on one Ga, it has 1 Ga at 2.40 Å and 4 Y at 2.96 to 3.04 Å, where S had 1 Ga at 2.31 Å and 4 Y at 2.96 Å. At a charge of 0, with one unpaired electron and 72% of the atoms' spin on one Ga and two Y, it has 1 Ga at 2.47 Å, 1 S at 2.53 Å and 4 Y at 2.88 to 3.30 Å, where S had 1 Ga at 2.31 Å and 4 Y at 2.96 Å, and lies 0.4 Å off the site, and one S atom has moved 0.7 Å towards the defect's site. At a charge of +1, it has 1 Ga at 2.43 Å, 1 S at 2.49 Å and 3 Y at 2.93 to 3.37 Å, where S had 1 Ga at 2.31 Å and 4 Y at 2.96 Å (of which 1 Y is now 3.50 Å away), and lies 0.3 Å off the site, and one S atom has moved 1.0 Å towards the defect's site. At a charge of +2, with one unpaired electron and 51% of the atoms' spin on one Ga and one Y, it has 2 S at 2.45 Å, 1 Ga at 2.51 Å and 1 Y at 2.97 Å, where S had 1 Ga at 2.31 Å and 4 Y at 2.96 Å (of which 3 Y are now 3.19 to 3.61 Å away), and lies 0.5 Å off the site, and one S atom has moved 0.9 Å towards the defect's site.", "No charge more positive than +3 was calculated, though it may reach one, so a level may be missing. Each charge's spin was chosen at a k-point that splits degenerate levels, and in PBEsol unless another came close there, so a higher one may be the true one. Only the nearest neighbours are listed, so longer bonds may be left out.", "The study in r²SCAN has these doubts, which the hybrid hasn't tested. A separate search, for the crystal's doping limits, found this defect lower, with a formation energy at the valence-band top of −2.54 eV at a charge of +5, −1.69 eV at +3, −0.05 eV at +2 and 1.65 eV at +1, though perhaps on another site. So a stable charge or a level may be missing or wrong here.", "The charges +2 and 0 are stable by 0.07 eV at most, which is within this method's error, so they may not all be stable. HSE06 often makes so wide a gap too narrow, by a few tenths of an eV or, in the widest, by over 2 eV, so levels may lie further from one edge or both than is given, and one just inside the true gap may be missed."]}, "run_times": {"this_property": ["Our DFT code, r²SCAN single point (20 atoms, 24 k-points): 18 s on 4 vCPUs (AMD EPYC).", "Our DFT code, HSE06 single point with band energies (20 atoms, 36 k-points, bands at 3 k-points): 2.4 min on 32 vCPUs (AMD EPYC).", "Our DFT code, r²SCAN single point with band energies (20 atoms, 54 k-points, bands at 4 k-points): 39 s on 4 vCPUs (AMD EPYC).", "Our DFT code, r²SCAN DFPT Γ-point phonons, permittivity and Born charges with their ground state (20 atoms, 48 k-points, further k-points of its own for the field's response): 91 s on 16 vCPUs (AMD EPYC).", "pydefect, finite-size charge corrections, 35 runs: 2 to 3 s each on 4 vCPUs (AMD EPYC), summing to 80 s.", "Its runs, timed or not, include those on the perfect crystal, and the semilocal search for the defect's structures."]}}